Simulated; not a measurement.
{"formula": "La2Pt2Zn3", "space_group": "C2/m", "property": "electric field gradients and quadrupole couplings", "method": {"name": "r²SCAN", "program": "dft", "known_error": "These runs use's own PAW data, which differ from the ground state's."}, "notes": ["The gradients are for atoms at rest. Vzz is the tensor's principal value of largest size. A coupling is the size of eQVzz/h, for the isotope's tabulated quadrupole moment Q (Stone, IAEA, INDC(NDS)-0833, 2021). A site's number counts its element's sites in the structure's order.", "Spin–orbit coupling is left out, which can move the gradients at and beside Pt. In our tests it moved some heavy elements' by next to nothing, and Bi's in Bi₂Se₃ by over half.", "We haven't compared a gradient at Pt with measurement, so the known error doesn't cover it."], "caution": "Some of these results are doubtful; see the notes after them.", "values": {"sites": {"La": {"Vzz_1e21_V_per_m2": -10.9, "asymmetry": 0.67, "isotope": "139La", "quadrupole_coupling_size_MHz": 54.3, "highest_NQR_line_MHz": 11.1}, "Pt": {"Vzz_1e21_V_per_m2": 27.4, "asymmetry": 0.44, "Vzz_axis": "at 75° to its shortest bond (to Zn)"}, "Zn1": {"Vzz_1e21_V_per_m2": 9.41, "asymmetry": 0.37, "isotope": "67Zn", "quadrupole_coupling_size_MHz": 27.7, "highest_NQR_line_MHz": 8.11}, "Zn2": {"Vzz_1e21_V_per_m2": -3.26, "asymmetry": 0.66, "isotope": "67Zn", "quadrupole_coupling_size_MHz": 9.63, "highest_NQR_line_MHz": 2.69}}}, "structure": {"cell": {"a": 10.38, "b": 4.213, "c": 7.319, "beta": 114.61}, "sites": [["La", "4i", 0.359, 0, 0.2406], ["Pt", "4i", 0.3614, 0, 0.8003], ["Zn", "2a", 0, 0, 0], ["Zn", "4i", 0.1393, 0, 0.434]], "relaxed_in": "r²SCAN", "starting_structure": "a calculated one from the Alexandria database"}, "ground_state": {"method": "r²SCAN", "program": "dft", "energy_above_hull_meV_per_atom": 45, "magnetic_order": "none"}, "notes_on_the_results": {"notes": ["By Löwdin's projections in the DFT code, Pt's d orbitals hold 9.14 electrons, and dxy + dx²−y² − (dxz + dyz)/2 − dz² is +0.02, with z along the axis of Vzz. These counts move charge from anions to cations, so they compare only between sites with like neighbours, and to about 0.03 electron. A positive imbalance makes Vzz more positive, but uneven p orbitals, which aren't counted, often outweigh it.", "The gradient at Pt is what is left of large parts that cancel.", "At La, Zn1 and Zn2, a coarser mesh of k-points may change the gradient by up to a quarter, or by 0.04 × 10²¹ V/m² where it is small."]}, "run_times": {"this_property": ["r²SCAN single point with electric field gradients (7 atoms, 2,800 k-points): 28 s on 16 vCPUs (Intel Xeon).", "r²SCAN single point with electric field gradients on a coarser k-mesh as a check (7 atoms, 1,323 k-points): 45 s on 4 vCPUs (Intel Xeon).", "r²SCAN single point (7 atoms, 672 k-points): 16 s on 16 vCPUs (AMD EPYC).", "Together these used 15 vCPU-minutes."]}}